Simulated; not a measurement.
{"formula": "Ba2BiSb2", "space_group": "P4/mbm", "property": "relaxed structure and formation energy", "method": {"name": "r²SCAN+rVV10", "program": "dft"}, "notes": ["A learned potential took the relaxation's first steps, and DFT finished it. No distortion of lower symmetry was looked for, except any that an order of spins or orbitals brings, so the crystal may be unstable against one.", "The hull is built from a list of measured and predicted phases of these elements, in the same method. Most of those were relaxed by a learned potential and then loosely by DFT, which in a few left the potential's cell as it was.", "Without spin–orbit coupling, which lowers free atoms of Tl, Pb, Bi and Po, the cohesive energy is too high.", "The states at the Fermi level are averaged over about 0.1 eV.", "The formation energy is relative to bcc Ba, rhombohedral Bi and rhombohedral Sb."], "values": {"formation_energy_eV_per_atom": -0.971, "energy_above_hull_meV_per_atom": 54, "cohesive_energy_eV_per_atom": 3.49, "band_gap_eV": 0.0, "states_at_fermi_level_per_eV_per_atom": 0.59, "unenhanced_sommerfeld_coefficient_mJ_per_K2_per_mol_of_atoms": 1.39, "density_g_per_cm3": 6.64, "volume_Å3_per_atom": 36.37, "magnetic_order": "none", "formation_energy_with_spin_orbit_eV_per_atom": -0.973, "band_gap_with_spin_orbit_eV": 0.0, "states_at_fermi_level_with_spin_orbit_per_eV_per_atom": 0.7, "dimensions_of_bonding": 3, "is_polar": false, "nearest_neighbours_Å": {"Sb–Sb": 2.96, "Bi–Sb": 3.36, "Ba–Sb": 3.48}, "neighbours": {"Ba": "6 Sb (2 at 3.48 and 4 at 3.62 Å) and 4 Bi at 4.02 Å", "Bi": "4 Sb at 3.36 Å and 8 Ba at 4.02 Å", "Sb": "1 Sb at 2.96 Å, 2 Bi at 3.36 Å and 6 Ba (2 at 3.48 and 4 at 3.62 Å)"}, "lowest_mixture_of_other_formulas": [{"formula": "Ba2Sb3", "space_group": "P2_1/c", "share_of_atoms": 0.667, "formation_energy_eV_per_atom": -1.057, "structure_is_from": "the Materials Project"}, {"formula": "Ba2Bi3", "space_group": "Immm", "share_of_atoms": 0.333, "formation_energy_eV_per_atom": -0.952, "structure_is_from": "the Materials Project"}], "energy_above_that_mixture_meV_per_atom": 51}, "measured": ["Measured on Ba2BiSb2 (Immm): volume 36.55 Å³/atom (293 K, diffraction)."], "structure": {"cell": {"a": 8.479, "c": 5.059}, "sites": [["Ba", "4g", 0.1776, 0.6776, 0], ["Bi", "2b", 0, 0, 0.5], ["Sb", "4h", 0.3767, 0.8767, 0.5]], "relaxed_in": "r²SCAN+rVV10", "before_relaxation": {"source": "a calculated one from the Alexandria database", "space_group": "P4/mbm", "cell": {"a": 8.576, "c": 5.103}, "sites": [["Ba", "4g", 0.1762, 0.6762, 0], ["Bi", "2b", 0, 0, 0.5], ["Sb", "4h", 0.3753, 0.8753, 0.5]]}}, "notes_on_the_results": {"notes": ["The values with spin–orbit coupling rest on a further run, with no atom moved. All the others leave it out. The coupling's change in the states at the Fermi level is only rough, above all near a band's edge, since its tetrahedra aren't corrected for the bands' curvature.", "The crystal lies 54 meV per atom above another structure of this formula, a measured one (COD 4311687) in space group Immm. That structure has a formation energy of −1.025 eV per atom and 36.5 Å³ per atom, and is listed with 5 atoms in its primitive cell. On its own mesh of k-points, that structure's gap is zero in r²SCAN+rVV10.", "No lower state came from starting with parallel or opposed spins."], "on_the_method": {"known_error": "On compounds with a large volume per atom in our tests, it missed measured formation enthalpies by 0.06 eV per atom and volumes by 1.7% on average. Its competing phases and elements may have used any of our builds. Put on one zero, their energies agreed within 0.13 meV per atom in nine of ten, but about one magnetic run in fifty ended in another state."}}, "run_times": {"relaxation_and_ground_state": ["The learned potential PET-MAD, first guess at the structure, which DFT may not use (10 atoms): 15 s on 4 vCPUs (Intel Xeon).", "r²SCAN+rVV10 single point, 6 runs (10 atoms): from 10 s (108 k-points, light settings) to 25 s (126 k-points, light settings) on 4 vCPUs (Intel Xeon), summing to 1.7 min.", "r²SCAN+rVV10 single point, 4 runs (spin-polarised, light settings): from 6 s (10 atoms, 90 k-points) to 9 s (20 atoms, 63 k-points) on 16 vCPUs (AMD EPYC), summing to 31 s.", "r²SCAN+rVV10 relaxation, 2 runs (10 atoms): 8 s (250 k-points, 4 steps) and 20 s (108 k-points, 6 steps) on 16 vCPUs.", "r²SCAN+rVV10 single point with band energies (10 atoms, 128 k-points, bands at 74 k-points): 7 s on 16 vCPUs (AMD EPYC).", "r²SCAN+rVV10 single point with density of states (10 atoms, 54 k-points, 432-point k-mesh for the density of states): 7 s on 16 vCPUs (AMD EPYC).", "r²SCAN+rVV10+SOC single point with density of states (10 atoms, 54 k-points, 432-point k-mesh for the density of states): 15 s on 16 vCPUs (AMD EPYC).", "Together these used 31 vCPU-minutes."]}}